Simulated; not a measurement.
{"formula": "RuPSe", "space_group": "P2_1/c", "property": "point defect", "of": {"defect": "P vacancy"}, "method": {"name": "r²SCAN supercell at one k-point, searched from several starting structures in PBEsol, corrected for its size, and set against HSE06's band edges", "program": "VASP 6.6.1, with our DFT code for the band edges and the permittivity, and pydefect 0.10.1 for the correction"}, "notes": ["Charges from +3 to −3 were calculated, in a supercell of 72 atoms whose images lie 11.2 Å apart. There, at one mean-value k-point, away from Γ, VASP relaxed 21 defect structures with PBEsol, and then, with r²SCAN, the best at each charge that the defect held. A relaxation stops, often at its first step in the second functional, once it is predicted to gain under 4 meV more in the first or 8 meV in the second, and that gain is counted. One that runs out of steps may have up to 50 meV left. The size correction (after Kumagai and Oba) uses a static permittivity of 26 to 27 by axis.", "This method has missed carriers that trap themselves on low-spin Co in its oxides, so it may miss one on Ru here, and a level near a band edge may in truth be deeper."], "caution": "Some of these results are doubtful; see the notes after them.", "structure": {"cell": {"a": 5.937, "b": 5.948, "c": 6.016, "beta": 112.01}, "sites": [["Ru", "4e", 0.2355, 0.0098, 0.2102], ["P", "4e", 0.3553, 0.1282, 0.6203], ["Se", "4e", 0.1657, 0.6234, 0.308]], "relaxed_in": "r²SCAN", "starting_structure": "a calculated one from the Materials Project"}, "values": {"host_band_gap_eV": 0.82, "stable_charges": [0, -1], "further_charges_may_be_stable": true, "transition_levels": [{"charges": "0/-1", "above_valence_band_eV": 0.06, "below_conduction_band_eV": 0.76, "kind": "probably a shallow acceptor"}], "formation_energy_with_fermi_level_at_valence_band_top_eV": {"0": 2.53, "-1": 2.59, "-2": 3.54, "-3": 4.73}, "formation_energy_with_fermi_level_in_mid_gap_eV": 2.18, "growth_for_these_energies": {"favours_the_defect": "most", "chemical_potentials_from_elements_at_0_K_eV": {"P": -0.81}, "in_equilibrium_with": ["the phases into which the crystal would decompose, in its place", "solid RuP₂ from the Materials Project", "solid RuP from the Materials Project"]}, "opposite_growth": {"chemical_potentials_from_elements_at_0_K_eV": {"P": -0.35}, "in_equilibrium_with": ["the phases into which the crystal would decompose, in its place", "solid RuP₂ from the Materials Project", "solid RuP₃ from the Materials Project"], "adds_to_formation_energy_eV": 0.46}, "unpaired_electrons": {"0": 1, "-1": 0}}, "ground_state": {"method": "r²SCAN", "program": "our DFT code", "energy_above_hull_meV_per_atom": 157, "magnetic_order": "none"}, "notes_on_the_results": {"notes": ["Aligned by the mean electrostatic potential, HSE06's valence-band top lies 0.39 eV below r²SCAN's, and its conduction-band bottom 0.09 eV above r²SCAN's, whose gap is 0.34 eV with the supercell's settings. Unless it is said below, a deep level stays put while those edges move, so its depth changes by that edge's shift.", "At a charge of 0 the hole has a wide orbital made of the band's own states, so that hole's energy is counted from the valence-band top, and moves with it from r²SCAN to HSE06.", "At a charge of 0, with one unpaired electron and 44% of the atoms' spin on two Ru, its 3 nearest Ru (at first 2.40 Å away) move about 0.05 Å outwards, and its nearest Se (at first 2.40 Å away) moves about 0.2 Å inwards. At a charge of −1, its 3 nearest Ru (at first 2.40 Å away) move about 0.05 Å outwards, and its nearest Se (at first 2.40 Å away) moves about 0.2 Å inwards.", "These energies put the crystal 69 meV per atom above its competing phases of other formulas, so it is taken as level with them, which narrows the chemical potentials' range or fixes them.", "These further numbers aren't settled. A state at a charge of +2 isn't counted, since a carrier is too loosely held for this method to be trusted on its energy. If it is counted, then by r²SCAN's own states, at +3, +2, +1, 0, −1, −2 and −3, (+2/0) lies 0.03 eV above the valence-band top. A carrier in a wide orbital is counted from its band edge there, and moves with it from r²SCAN to HSE06. The energy of so spread a hole depends on the cell. At its one k-point, the perfect crystal's highest filled level lies 0.41 eV below the valence-band top.", "The charge +1 would be stable if its energy weren't taken to move with the valence-band top from r²SCAN to HSE06. In our runs HSE06 gave about two thirds of such defects a positive charge, so any level near that band may be wrong, and +1 may be stable.", "With the Fermi level at the valence-band top, the formation energy is 2.81 eV at a charge of +3 and 2.68 eV at +1. By these runs those charges are never stable, and in a larger cell the defect may not keep them.", "No growth is in equilibrium with so unstable a crystal. Its own atoms' chemical potentials are on average 0.07 eV higher than those that are used, and one element's may be many times that, which would shift the formation energies, but not the levels.", "The level (0/−1) is probably shallow, since nearly all of its depth is the correction for the cell's size. At a charge of −2 and −3, where it isn't stable, the last carriers may be the band's own, which only so small a cell holds near the defect.", "The remaining notes are on the crystal's structure and ground state.", "The crystal lies 157 meV per atom above another structure of this formula, one from our own calculations in space group P2_1/c too but with its atoms arranged differently.", "In r²SCAN, a gap as narrow as this crystal's is often half the real one, or less."], "on_the_method": {"known_error": "This sort of defect wasn't checked systematically, but donors' levels deeper than 0.1 eV were 0.4 eV from measured ones on average, and anion vacancies' 0.6 eV; formation energies were 0.5 eV off for Schottky and Frenkel pairs, nearly all in halides, and a like calculation of neutral oxygen vacancies was 0.8 eV off."}}, "run_times": {"this_property": ["Our DFT code, r²SCAN single point (12 atoms, 48 k-points): 6 s on 4 vCPUs (Intel Xeon 6975P-C).", "Our DFT code, HSE06 single point with band energies (12 atoms, 80 k-points, bands at 3 k-points): 2.1 min on 16 vCPUs (AMD EPYC).", "Our DFT code, HSE06 single point (12 atoms, 80 k-points): 64 s on 16 vCPUs (AMD EPYC).", "Our DFT code, r²SCAN single point with band energies (12 atoms, 96 k-points, bands at 4 k-points): 13 s on 4 vCPUs (AMD EPYC).", "Our DFT code, r²SCAN DFPT Γ-point phonons, permittivity and Born charges with their ground state (12 atoms, 120 k-points, further k-points of its own for the field's response): 1.9 min on 16 vCPUs (AMD EPYC).", "pydefect, finite-size charge corrections, 25 runs: 2 to 3 s each on 4 vCPUs, summing to 52 s.", "Its runs, timed or not, include those on the perfect crystal, and any on an element, but not those behind its hull of competing phases."]}}